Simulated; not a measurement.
{"formula": "MoPt2", "space_group": "Cmcm", "property": "optical response and colour of a metal", "method": {"name": "r²SCAN", "program": "dft", "known_error": "In our tests on 21 metals, its reflectance near 633 nm missed the measured one by 4 percentage points in the median, but by 19 to 28 in copper, TiN and AuAl₂, and in an earlier test by 38 in VN."}, "notes": ["The spectrum is that of independent particles, without local fields or spin–orbit coupling. The free electrons' damping isn't calculated, but taken as 0.1 eV. The transitions between bands are smeared by 0.1 eV, and their lifetimes, which would smooth peaks and dips, are left out.", "A reflectance is a flat surface's at normal incidence, and the colour is that of its mirror reflection in daylight. They and ε are means over polarisations. The film is free-standing and has that mean ε, and the sunlight is AM1.5G. The sphere is far smaller than the wavelength, and a value for a range is a mean over photon energy.", "The lowest plasmon is taken as the first energy at which ε₁ rises through zero with an ε₂ under 2, or under 5 if that zero is sharp."], "caution": "The crystal's structure or ground state is in some doubt; see the notes after the results.", "values": {"unscreened_plasma_energy_of_free_electrons_eV": 4.19, "least_unscreened_plasma_energy_over_polarisations_eV": 3.01, "polarisation_of_plasmon_and_onset": "along c", "lowest_plasmon_eV": null, "interband_onset_eV": null, "reflectance_percent": {"450 nm": 65, "550 nm": 65, "633 nm": 63, "650 nm": 62}, "permittivity_at_633_nm": {"ε1": 19, "ε2": 45}, "interband_ε2": {"0.5 eV": 65, "0.75 eV": 41, "1 eV": 36, "1.25 eV": 43, "1.5 eV": 34, "2 eV": 46, "3 eV": 29, "5 eV": 9.8}, "colour_CIELAB": {"L*": 85, "a*": -2, "b*": 0, "C*": 2}, "sunlight_absorbed_by_an_opaque_piece_percent": 37, "daylight_through_a_10_nm_film_percent": 8, "width_of_hyperbolic_range_eV": 0.0, "absorption_of_a_small_sphere_in_water_um2_per_um3": {"400 to 700 nm": 6.7, "700 to 1350 nm": 2.7}, "mean_interband_ε2_from_800_to_2500_nm": 42}, "structure": {"cell": {"a": 8.324, "b": 4.83, "c": 4.527}, "sites": [["Mo", "4c", 0, 0.178, 0.25], ["Pt", "8g", 0.1645, 0.6761, 0.25]], "relaxed_in": "r²SCAN", "starting_structure": "a calculated one from the Alexandria database"}, "ground_state": {"method": "r²SCAN", "program": "dft", "energy_above_hull_meV_per_atom": 16, "magnetic_order": "none"}, "notes_on_the_results": {"notes": ["The free electrons' plasma energy is 4.19 eV (3.0 along a, 3.5 along b and 5.6 along c). The plasmon is given for light polarised along c, where the crystal conducts best. That polarisation's ε₁ first rises through zero at 1.27 eV, but with an ε₂ of 39 that is too damped to count as a plasmon. That polarisation has no plasmon up to 24 eV.", "Up to 8 eV, the mean ε₂ of the transitions between bands has a local peak of 48 at 2.2 eV. For light polarised along c, the ε₂ of the transitions between bands is already over 1 at 0.3 eV, the lowest energy that is looked at, so no onset is given.", "At 633 nm, depending on the polarisation, it reflects 63% along a, 60% along b and 65% along c, a contrast of 5 points.", "The absorption of a small sphere of it in water has no strong, clear peak between 0.5 and 5 eV, but rises to 48 μm² per μm³ by 5 eV. The sphere's plasmon needs ε₁ near −3.5 and a small ε₂.", "From 0.34 eV to 1.27 eV, ε₁ is negative for one polarisation and positive for another, and that is the widest of several such stretches. But to count as hyperbolic it has to be larger in size than ε₂ in both, and no such range is 0.05 eV wide. Within that stretch it comes nearest at 0.70 eV, where ε is 13 + 35i along a, 33 + 42i along b and −54 + 69i along c.", "The remaining notes are on the crystal's structure and ground state.", "The crystal lies 16 meV per atom above another structure of this formula, one from the Materials Project in space group Immm."]}, "run_times": {"this_property": ["r²SCAN single point with independent-particle optics (6 atoms, 672 k-points, 336-point k-mesh for the optics, 111 bands, k·p interpolation between the k-points): 72 s on 4 vCPUs (AMD EPYC)."]}}